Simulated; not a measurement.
{"formula": "K2EuGeSe5", "space_group": "P2_1/c", "property": "relaxed structure and ground state", "method": {"name": "BLYP", "program": "dft", "in_general": "The crystal is relaxed with density functional theory in a plane-wave PAW code, using BLYP, a GGA functional, with spin. DFT starts from a learned potential's guess (PET-MAD or PET-OMat) where that lies near the starting structure, and from the starting structure too where the guess goes far. A few collinear magnetic orders are tried wherever a moment survives, and the relaxation keeps the starting symmetry unless such an order lowers it. All this is at 0 K, for perfectly ordered crystals, without zero-point energy, spin–orbit coupling, a Hubbard U or long-range dispersion forces.", "caveats": ["The ground state's runs didn't search the filling of the open d or f shell, so a state of lower energy, perhaps with a gap, may have been missed."]}, "notes": ["Eu's 4f electrons are in the valence. Functionals often place such levels poorly, and we haven't tested BLYP on them."], "values": {"volume_Å3_per_atom": 32.68, "density_g_per_cm3": 3.94, "formation_energy_eV_per_atom": -1.062, "band_gap_eV": 0.0, "magnetic_order": "antiferromagnetic", "net_spin_moment_μB_per_formula_unit": 0.0, "largest_atomic_spin_moment_μB": 6.78}, "structure": {"cell": {"a": 12.151, "b": 10.435, "c": 9.277, "beta": 90.1}, "sites": [["K", "4e", 0.0216, 0.2106, 0.0083], ["K", "4e", 0.2091, 0.535, 0.8756], ["Eu", "4e", 0.4812, 0.2115, 0.1221], ["Ge", "4e", 0.2514, 0.023, 0.8084], ["Se", "4e", 0.0693, 0.5023, 0.2058], ["Se", "4e", 0.2631, 0.6518, 0.4902], ["Se", "4e", 0.2847, 0.2325, 0.9083], ["Se", "4e", 0.4073, 0.5144, 0.1442], ["Se", "4e", 0.4212, 0.5781, 0.6661]], "relaxed_in": "BLYP", "starting_structure": "a measured one from the Crystallography Open Database", "before_relaxation": {"space_group": "P2_1/c", "cell": {"a": 11.806, "b": 9.963, "c": 8.946, "beta": 91.19}, "sites": [["K", "4e", 0.0559, 0.1995, 0.0395], ["K", "4e", 0.1978, 0.5559, 0.8743], ["Eu", "4e", 0.4837, 0.2306, 0.1053], ["Ge", "4e", 0.253, 0.0207, 0.7908], ["Se", "4e", 0.0697, 0.5143, 0.1945], ["Se", "4e", 0.2468, 0.6306, 0.5004], ["Se", "4e", 0.2878, 0.2446, 0.8572], ["Se", "4e", 0.4037, 0.5381, 0.1352], ["Se", "4e", 0.4079, 0.566, 0.6589]]}}, "measured": ["Measured at 167 K: a = 11.806 Å, b = 9.963 Å, c = 8.946 Å and β = 91.19° (Evenson and Dorhout, Inorganic Chemistry, 2001; COD 4319633). The relaxed volume is 11.8% larger. In the measured cell, the relaxed fractional coordinates put the farthest atom 0.50 Å from its measured place. One Se atom's nearest Se in the measured crystal lies at 2.44 Å, and in the relaxed one those two lie 2.63 Å apart. Either the calculation or the measurement may be at fault, since published coordinates are often much less sure than the cell."], "notes_on_the_results": {"notes": ["Relaxed K₂EuGeSe₅: space group P2_1/c, 36 atoms in the primitive cell, 32.68 Å³ per atom, 3.94 g/cm³", "Neighbours: K1 has 6 Se at 3.34 to 3.76 Å. K2 has 7 Se at 3.26 to 3.83 Å. Eu has 9 Se at 3.11 to 4.02 Å [1 more Se at 4.78 Å]. Ge has 4 Se at 2.41 to 2.49 Å [GeSe₄ tetrahedron, angles 104 to 116°]. Se1 has 1 Ge at 2.42 Å and 6 K at 3.49 to 3.76 Å. Se2 has 1 Ge at 2.49 Å, 1 Se at 2.63 Å (Ge–Se–Se 104°), 1 Eu at 3.34 Å and 3 K (1 at 3.50, 1 at 3.51 and 1 at 3.83 Å). Se3 has 1 Ge at 2.41 Å, 2 Eu at 3.11 and 3.62 Å and 2 K at 3.30 and 3.34 Å. Se4 has 1 Ge at 2.46 Å, 1 Se at 2.89 Å (Ge–Se–Se 97°), 3 Eu (1 at 3.28, 1 at 3.29 and 1 at 4.02 Å) and 1 K at 3.47 Å. Se5 has 2 Se at 2.63 and 2.89 Å, 3 Eu (1 at 3.14, 1 at 3.17 and 1 at 3.24 Å) and 1 K at 3.26 Å. The shortest K–Ge distance is 3.88 Å.", "DFT ends in this structure both from the starting structure and from a learned potential's guess.", "Formation energy: −1.062 eV per atom, from bcc K (space group Im-3m), bcc Eu (space group Im-3m, antiferromagnetic in BLYP), Ge (space group Fd-3m) and trigonal Se (space group P3_121).", "Magnetism: undecided, since the lowest states are too close to rank with confidence. One has a net moment of 7.0 μB per formula unit, and the results here are for another, which is antiferromagnetic, with no net moment. Spins are opposed in all of the Eu–Eu pairs at 4.71 Å and in all at 4.98 Å. The spins form (001) layers 2.4 Å apart, two up and two down. The moments within atomic spheres, whose radii are about 0.4 of each atom's shortest bond and so grow with it, are Eu ±6.78 μB.", "This is the lowest state found from 13 collinear starts. On the structure relaxed from parallel spins, rougher runs with fewer k-points give the states these energies in meV per Eu, by the share of Eu–Eu pairs that are opposed: this order (all at 4.71 Å, all at 4.98 Å, none at 5.75 Å and none at 12.15 Å), −0.9; all at 4.71 Å, all at 4.98 Å, none at 5.75 Å and all at 12.15 Å, −0.7; none at 4.71 Å, none at 4.98 Å, none at 5.75 Å and all at 12.15 Å, −0.2; half at 4.71 Å, half at 4.98 Å, half at 5.75 Å and none at 12.15 Å, −0.2; parallel, 0. With the full k-points, and relaxed only where that promised a gain, this state lies 0.5 meV per Eu below parallel spins. Relaxing this order promised next to no gain, so its structure is the one to which the parallel start relaxed. The list leaves out further states, from 0.0 up.", "Band gap (BLYP): none, or under 0.05 eV, as the valence and conduction bands touch or nearly do. The density of states at the Fermi level, averaged over about 0.1 eV, is 0.40 per eV per atom."]}, "run_times": {"this_calculation": ["The learned potential PET-OMat, first guess at the structure, which DFT may not use (36 atoms): 11 s on 4 vCPUs (Intel Xeon).", "BLYP single point, 20 runs (spin-polarised): from 18 s (36 atoms, 12 k-points) to 3.0 min (36 atoms, 72 k-points) on 16 vCPUs, summing to 28 min.", "BLYP relaxation, 3 runs (36 atoms, spin-polarised): from 33 s (18 k-points, 2 steps) to 12 min (54 k-points, 12 steps) on 16 vCPUs, summing to 14 min.", "BLYP single point with band energies, 2 runs (36 atoms, 36 k-points, spin-polarised): 2.1 min (bands at 36 k-points) and 3.6 min (bands at 81 k-points) on 16 vCPUs (AMD EPYC).", "Together these used 13 vCPU-hours."]}}